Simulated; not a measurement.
{"formula": "Sc6Co2In", "space_group": "Immm", "property": "Bader charges", "method": {"name": "r²SCAN, with Bader's analysis of the density", "program": "our DFT code", "known_error": "In our tests on over 100 crystals, our DFT code's and VASP's mean charges of an element differed by 0.01 e in the median, and by about 0.3 e at most, in perchlorates, where our DFT code's match a calculation with all the electrons."}, "notes": ["Sites are numbered by element in the order of the structure's list, and are given only where an element's atoms differ by 0.05 e or more.", "A Bader charge is not an oxidation state: in a salt it's usually smaller, and in an alloy it also counts how the atoms share the space.", "Our own script averages the atoms' charges, and gives any maximum of the density on a bond between two like atoms of a non-metal or metalloid to those atoms.", "Electrons between the atoms, as in an electride, count as an atom's unless the density has a maximum there.", "The remaining notes are on the crystal's structure and ground state.", "r²SCAN puts the magnetic metals Cr, Fe and Co too low in energy beside many of their compounds, so one that has been made can seem unstable, most of all where that element is among its competing phases.", "r²SCAN can give a metal moments that are too large, or that the real one lacks, and can choose the wrong order."], "structure": {"cell": {"a": 8.879, "b": 8.88, "c": 9.284}, "sites": [["Sc", "8l", 0, 0.2029, 0.1874], ["Sc", "8m", 0.2815, 0, 0.2339], ["Sc", "8n", 0.309, 0.2864, 0], ["Co", "4e", 0.1254, 0, 0], ["Co", "4i", 0, 0, 0.3835], ["In", "2b", 0, 0.5, 0.5], ["In", "2d", 0.5, 0, 0.5]], "relaxed_in": "r²SCAN", "starting_structure": "a calculated one from the Materials Project"}, "values": {"mean_charges_e": {"Sc": 1.12, "Co": -2.17, "In": -2.38}, "charges_of_unlike_sites_e": {"Sc1": 1.24, "Sc2": 0.85, "Sc3": 1.28, "Co1": -2.0, "Co2": -2.35, "In1": -2.15, "In2": -2.62}, "mean_basin_volumes_Å3": {"Sc": 15.3, "Co": 25.6, "In": 40.1}}, "ground_state": {"method": "r²SCAN", "program": "our DFT code", "energy_above_hull_meV_per_atom": 18, "magnetic_order": "ferrimagnetic"}, "run_times": {"this_property": ["Our DFT code, r²SCAN single point with Bader charges (18 atoms, 256 k-points, spin-polarised): 1.9 min on 16 vCPUs (AMD EPYC)."]}}